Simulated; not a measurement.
{"formula": "CaYSe2F", "space_group": "P4/nmm", "property": "lattice thermal conductivity", "of": {"temperature_K": 300}, "method": {"name": "the phonons' Boltzmann equation by relaxation times, with three-phonon and isotope scattering, and wave-like tunnelling between branches, on forces from r²SCAN", "program": "The DFT code and phono3py 4.13, with our own scripts for the force constants", "known_error": "In our tests near 300 K, some in PBEsol, crystals that were too anharmonic for this method or had imaginary modes came out at 0.3 to 4 times the measured value."}, "notes": ["The crystal is taken as perfectly ordered, and any mixing of its elements on one kind of site, as in a solid solution, would usually lower the conductivity, and greatly if their masses differ widely.", "An element's sites are numbered in the order in which the structure lists them."], "caution": "Some of these results are doubtful; see the notes after them.", "structure": {"origin_choice": 2, "cell": {"a": 4.003, "c": 14.216}, "sites": [["Ca", "2c", 0.25, 0.25, 0.0887], ["Y", "2c", 0.25, 0.25, 0.6292], ["Se", "2c", 0.25, 0.25, 0.4093], ["Se", "2c", 0.25, 0.25, 0.8124], ["F", "2a", 0.75, 0.25, 0]], "relaxed_in": "r²SCAN", "starting_structure": "a calculated one from the Alexandria database"}, "values": {"conductivity_W_per_m_K": null}, "ground_state": {"method": "r²SCAN", "program": "dft", "energy_above_hull_meV_per_atom": 108, "magnetic_order": "none"}, "notes_on_the_results": {"notes": ["The conductivity isn't settled, since the fitted force constants give imaginary phonons, among them one of 7i cm⁻¹ at Z (in the Brillouin zone of P4/nmm), moving the atoms mostly perpendicular to c, with 58% of its kinetic energy on Se (58% on Se2), 28% on Ca and 13% on F, which may be the fit's error or a real instability.", "With the imaginary modes simply left out, phono3py gives 3.1 W/(m K) at 300 K, as a mean over directions, with principal values from 1.0 to 4.2. That is by relaxation times and tunnelling, and without four-phonon scattering. It may be far off, and counts as no value. In our test in DFT, five real crystals with modes of up to 110i cm⁻¹ came out at 0.3 to 1.9 times their measured conductivities.", "In its harmonic spectrum, by frozen waves, a mode at Γ or on the zone's boundary is too soft, beside the calculation's noise, to be sure of its frequency or that it's real.", "The remaining notes are on the crystal's structure and ground state.", "In r²SCAN, a gap as narrow as this crystal's is often half the real one, or less."]}, "run_times": {"this_property": ["Drawing of randomly displaced supercells: 1 s on 4 vCPUs (AMD EPYC).", "r²SCAN single point, 86 runs: from 7 s (30 atoms, 24 k-points) to 84 s (50 atoms, 48 k-points) on 16 vCPUs, summing to 43 min.", "phono3py, harmonic phonons, after a fit of force constants to given forces (10 atoms, 1,125 q-points): 11 s on 16 vCPUs (AMD EPYC).", "phono3py, phonon Boltzmann transport by relaxation times with three-phonon scattering, after a fit of force constants to given forces (10 atoms, 1,125 q-points): 87 s on 16 vCPUs (AMD EPYC).", "Together these used 12 vCPU-hours."]}}